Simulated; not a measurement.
{"formula": "Pd3PtS4", "space_group": "P4_2/m", "property": "relaxed structure and formation energy", "method": {"name": "r²SCAN", "program": "dft", "known_error": "On compounds other than oxides and halides in our tests, it missed measured formation enthalpies by 0.06 eV per atom and volumes by 1.6% on average. Its competing phases and elements may have used any of our builds. Put on one zero, their energies agreed within 0.13 meV per atom in nine of ten, but about one magnetic run in fifty ended in another state."}, "notes": ["A learned potential took the relaxation's first steps, and DFT finished it. No distortion of lower symmetry was looked for, except any that an order of spins or orbitals brings, so the crystal may be unstable against one.", "The values with spin–orbit coupling rest on a further run, with no atom moved. All the others leave it out.", "The hull is built from a list of measured and predicted phases of these elements, in the same method. Most of those were relaxed by a learned potential and then loosely by DFT, which in a few left the potential's cell as it was.", "In our tests the cohesive energies of 22 transition metals missed by 0.4 eV per atom on average, and a compound carries its elements' errors in proportion.", "A label such as Pd1 counts that element's sites, in the structure's order.", "The formation energy is relative to fcc Pd (ferromagnetic in r²SCAN, unlike the real metal; the moments lower that metal by about 10 meV per Pd atom), fcc Pt and orthorhombic S₈.", "Our list of phases has no other structure of this formula, so none was compared.", "Its two gaps alone don't show whether spin–orbit coupling has inverted the bands.", "With spin–orbit coupling a gap in r²SCAN is usually too narrow, unless the bands are inverted, so it needn't be nearer the real one than the gap without."], "caution": "Some of these results are doubtful; see the notes after them.", "structure": {"cell": {"a": 6.455, "c": 6.647}, "sites": [["Pd", "2c", 0, 0.5, 0], ["Pd", "4j", 0.47, 0.2549, 0], ["Pt", "2e", 0, 0, 0.25], ["S", "8k", 0.1925, 0.3057, 0.2285]], "relaxed_in": "r²SCAN", "before_relaxation": {"source": "a calculated one, made by putting other elements into a structure from the Materials Project or the Crystallography Open Database and relaxing it with the learned potential PET-OMat", "space_group": "P4_2/m", "cell": {"a": 6.494, "c": 6.686}, "sites": [["Pd", "2c", 0, 0.5, 0], ["Pd", "4j", 0.4696, 0.2526, 0], ["Pt", "2e", 0, 0, 0.25], ["S", "8k", 0.1919, 0.3066, 0.2278]]}}, "values": {"formation_energy_eV_per_atom": -0.482, "energy_above_hull_meV_per_atom": 4, "cohesive_energy_eV_per_atom": 4.21, "band_gap_eV": 0.18, "gap_is_direct": true, "least_direct_gap_eV": 0.18, "density_g_per_cm3": 7.71, "volume_Å3_per_atom": 17.31, "magnetic_order": "none", "formation_energy_with_spin_orbit_eV_per_atom": -0.474, "band_gap_with_spin_orbit_eV": 0.07, "least_direct_gap_with_spin_orbit_eV": 0.07, "dimensions_of_bonding": 3, "is_polar": false, "nearest_neighbours_Å": {"Pd–S": 2.33, "Pt–S": 2.34}, "neighbours": {"Pd1": "8 S (4 at 2.33 and 4 at 3.33 Å) [PdS₄ square, angles 81 to 99°]", "Pd2": "4 S (2 at 2.35 and 2 at 2.37 Å) [PdS₄ square, angles 80 to 100°]", "Pt": "4 S at 2.34 Å [PtS₄ square]", "S": "4 Pd (3 at 2.33 to 2.37 and 1 at 3.33 Å) and 1 Pt at 2.34 Å"}, "shortest_distances_of_other_pairs_Å": {"Pd–Pd": 3.19, "Pt–Pt": 3.32, "Pd–Pt": 3.63}, "lowest_mixture_of_other_formulas": [{"formula": "PdS", "space_group": "P4_2/m", "share_of_atoms": 0.75, "formation_energy_eV_per_atom": -0.467, "structure_is_from": "the Materials Project"}, {"formula": "PtS", "space_group": "P4_2/mmc", "share_of_atoms": 0.25, "formation_energy_eV_per_atom": -0.546, "structure_is_from": "the Materials Project"}], "energy_above_that_mixture_meV_per_atom": 4}, "notes_on_the_results": {"notes": ["With a gap as narrow as this crystal's, r²SCAN can put the wrong valley lowest, as it does in Ge.", "Through its 8 S, Pd1 shares edges with 8 Pd and 4 Pt, and corners with 8 Pd. Through its 4 S, Pd2 shares edges with 4 Pd, and corners with 4 Pd (Pd–S–Pd 117°) and 4 Pt. Through its 4 S, Pt shares edges with 4 Pd, and corners with 8 Pd.", "No moments survive from a start with parallel spins.", "The band gap is direct, at Γ.", "In r²SCAN, a gap as narrow as this crystal's is often half the real one, or less."]}, "run_times": {"relaxation_and_ground_state": ["The learned potential PET-MAD, first guess at the structure, which DFT may not use (16 atoms): 11 s on 4 vCPUs (Intel Xeon).", "r²SCAN single point, 5 runs (16 atoms): from 10 s (48 k-points, light settings) to 21 s (128 k-points) on 4 vCPUs (AMD EPYC), summing to 73 s.", "r²SCAN relaxation (16 atoms, 96 k-points, 5 steps): 8 s on 16 vCPUs (AMD EPYC).", "r²SCAN single point with band energies (16 atoms, 96 k-points, bands at 87 k-points): 15 s on 16 vCPUs (AMD EPYC).", "r²SCAN single point with band energies (16 atoms, 96 k-points, bands at 3 k-points): 16 s on 4 vCPUs (AMD EPYC).", "r²SCAN+SOC single point with band energies, 2 runs (16 atoms, 48 k-points): 15 s (bands at 11 k-points) and 34 s (with a search for the band edges over many further k-points) on 16 vCPUs.", "Together these used 26 vCPU-minutes."]}}